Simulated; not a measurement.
{"formula": "La2Ni4RhGe3", "space_group": "P-4m2", "property": "plasma frequency and Fermi velocity", "method": {"name": "r²SCAN", "program": "The DFT code and BoltzTraP2 26.3.1", "known_error": "In our tests on 28 metals, its plasma frequencies missed the measured ones by 13% in the median and were mostly too high, most of all in the magnets Fe and FeSn, at 1.7 and 2.6 times the measured."}, "notes": ["BoltzTraP2 interpolated the bands from 312 irreducible k-points. The sums over the Fermi surface are at 300 K, without spin–orbit coupling. The plasma frequency is Drude's, unscreened. All electrons are taken to have one mean free path λ, which isn't calculated. Correlations that make electrons heavier are left out."], "values": {"plasma_frequency_eV": 3.68, "rms_fermi_velocity_1e5_m_per_s": 3.28, "resistivity_times_mean_free_path_1e-16_ohm_m2": 12.5, "lowest_plasma_frequency_eV": 2.12, "highest_plasma_frequency_eV": 4.25, "resistivity_times_mean_free_path_along_best_axis_1e-16_ohm_m2": 9.53, "resistivity_times_mean_free_path_along_worst_axis_1e-16_ohm_m2": 33.4}, "structure": {"cell": {"a": 4.123, "c": 9.972}, "sites": [["La", "2g", 0, 0.5, 0.2534], ["Ni", "1a", 0, 0, 0], ["Ni", "1b", 0.5, 0.5, 0], ["Ni", "2g", 0, 0.5, 0.6364], ["Rh", "1c", 0.5, 0.5, 0.5], ["Ge", "1d", 0, 0, 0.5], ["Ge", "2g", 0, 0.5, 0.8786]], "relaxed_in": "r²SCAN", "starting_structure": "a calculated one from the Alexandria database"}, "ground_state": {"method": "r²SCAN", "program": "dft", "energy_above_hull_meV_per_atom": 77, "magnetic_order": "none"}, "notes_on_the_results": {"notes": ["The plasma frequency is 4.25 eV in the ab plane and 2.12 along c, with a root mean square of 3.68. On their own k-mesh, these sums have 0.82 states per eV and atom at the Fermi level.", "The resistivity times λ is 9.53 × 10⁻¹⁶ Ω m² in the ab plane and 33.4 along c, with a harmonic mean of 12.5."]}, "run_times": {"this_property": ["r²SCAN single point with band energies (10 atoms, 256 k-points, bands at 56 k-points): 36 s on 4 vCPUs (Intel Xeon).", "r²SCAN single point with band energies, 4 runs (10 atoms, 256 k-points): from 11 s (bands at 126 k-points) to 31 s (bands at 320 k-points) on 16 vCPUs (AMD EPYC), summing to 88 s.", "BoltzTraP2, band interpolation and Boltzmann transport, 3 runs (10 atoms, 8 bands): from 3 s (56 irreducible k-points) to 4 s (312 irreducible k-points) on 4 vCPUs (Intel Xeon), summing to 10 s.", "Together these used 27 vCPU-minutes."]}}